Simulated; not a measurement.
{"formula": "Tb3NS3", "space_group": "Pnma", "property": "band gap under pressure", "method": {"name": "r²SCAN, from cells of slightly less and more volume with the shape and atoms relaxed, at 0 K", "program": "our DFT code", "known_error": "In our tests of r²SCAN on nine mostly stiff crystals without moments, the gap's dE/d ln V was on average 1.0 eV from the measured one and its dE/dP 7 meV per GPa, though a soft crystal's error per GPa can be many times that; none of those tests used our PAW files with 4f in the core."}, "notes": ["With 4f held in the core, the band edges are those of the other electrons, and the real crystal may have a 4f level between them.", "The remaining notes are on the crystal's structure and ground state.", "Tb is calculated as trivalent, with its 4f electrons held in the core, so their moment and levels are left out. Its PAW file is pslibrary's, regenerated with an added f projector that was set by agreement with VASP.", "The gap in r²SCAN is typically 20 to 30% too narrow, by our tests."], "caution": "The crystal's structure or ground state is in some doubt; see the notes after the results.", "values": {"gap_slope_with_pressure_meV_per_GPa": -65.9, "gap_slope_with_log_volume_eV": 4.72, "least_direct_gap_slope_with_log_volume_eV": 4.72, "hydrostatic_bulk_modulus_GPa": 71.6}, "structure": {"cell": {"a": 11.979, "b": 3.843, "c": 12.904}, "sites": [["Tb", "4c", 0.048, 0.25, 0.1434], ["Tb", "4c", 0.0668, 0.25, 0.6317], ["Tb", "4c", 0.2115, 0.25, 0.86], ["N", "4c", 0.0349, 0.25, 0.7982], ["S", "4c", 0.0931, 0.25, 0.4], ["S", "4c", 0.2759, 0.25, 0.1919], ["S", "4c", 0.3671, 0.25, 0.4908]], "relaxed_in": "r²SCAN", "starting_structure": "a calculated one from the Materials Project"}, "ground_state": {"method": "r²SCAN", "program": "our DFT code", "energy_above_hull_meV_per_atom": 3, "band_gap_eV": 1.71, "magnetic_order_without_4f_moments": "none"}, "notes_on_the_results": {"notes": ["With 2% less and more volume (steps of 0.02 in ln V), and the shape and atoms relaxed, the pressure changes by +1.49 and −1.37 GPa, which is a bulk modulus of 71.6 GPa. Each 1% of volume changes a by 0.33%, b by 0.19% and c by 0.48%.", "The r²SCAN gap changes by −97 meV when squeezed and by +91 meV when stretched, so dE/d ln V is 4.72 eV and dE/dP is −65.9 meV per GPa.", "The gap stays direct, so the least direct gap has nearly the same slope.", "The remaining notes are on the crystal's structure and ground state.", "Learned potentials relaxed some other structures of this formula and put them higher, and DFT didn't calculate them, so one may still be lower."]}, "run_times": {"this_property": ["Our DFT code, r²SCAN relaxation in a fixed cell, 6 runs (28 atoms, 84 k-points): from 26 s (1 step) to 55 s (5 steps) on 16 vCPUs (AMD EPYC), summing to 4.2 min.", "Our DFT code, r²SCAN single point with band energies, 3 runs (28 atoms, 20 k-points, bands at 14 k-points): 11 to 12 s each on 16 vCPUs (AMD EPYC), summing to 35 s.", "Together these used 76 vCPU-minutes."]}}